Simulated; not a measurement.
{"formula": "MoO3", "space_group": "P6_3/m", "property": "point defect", "of": {"defect": "interstitial Cu"}, "method": {"name": "HSE06 supercell at one k-point, with the atoms held where r²SCAN left them after a search in PBEsol, and corrected for its size", "program": "VASP 6.6.1, with our DFT code for the band gap and the permittivities, and pydefect 0.10.1 for the correction", "known_error": "Twelve levels of V to Ni in five semiconductors, none an oxide or halide, lay 0.2 eV too near the valence band on average and up to 0.75."}, "notes": ["Charges from +3 to −1 were calculated, in a supercell of 72 atoms whose images lie 10.7 Å apart. There, at one mean-value k-point, away from Γ, VASP relaxed 13 defect structures with PBEsol, and then, with r²SCAN, the best at each charge that the defect held. A relaxation stops, often at its first step in the second functional, once it is predicted to gain under 4 meV more in the first or 8 meV in the second, and that gain is counted. One that runs out of steps may have up to 50 meV left. The size correction (after Kumagai and Oba) uses a static permittivity of 7.7 to 15.1 by axis.", "VASP then ran HSE06 on four of the defect's structures and on the perfect cell, with the atoms held. Those are the states that were stable in r²SCAN or might become so, with any other spin that lay lowest in PBEsol but that neither of the two could hold, and the hybrid hasn't tested any other charge. The valence-band top is the perfect cell's highest level, moved by r²SCAN's step from its k-point to the true top, and the gap of 4.3 eV is HSE06's by our DFT code.", "Where Cu has a partly filled d or f shell, its levels are less sure, since its structures and spins come from semilocal functionals, and a hybrid too can misplace such a shell.", "Each charge's spin was chosen at a k-point that splits degenerate levels, and in PBEsol unless another came close there, so a higher one may be the true one. Only its likeliest places were calculated, so a lower one may have been missed. Only the nearest neighbours are listed, so longer bonds may be left out.", "In such a compound of Mo, HSE06's gap may be too wide as well as too narrow, and the levels' depths err with it.", "The remaining notes are on the crystal's structure and ground state.", "In a wide-gap oxide of Ti, V, Nb, Ta, Mo or W, the gap in r²SCAN is typically 0 to 15% below the measured edge of absorption, by our tests."], "caution": "Some of these results are doubtful; see the notes after them.", "values": {"host_band_gap_eV": 4.32, "stable_charges": [2, 1, 0], "further_charges_may_be_stable": true, "transition_levels": [{"charges": "+2/+1", "above_valence_band_eV": 1.63, "below_conduction_band_eV": 2.69}, {"charges": "+1/0", "above_valence_band_eV": 3.69, "below_conduction_band_eV": 0.63}]}, "structure": {"cell": {"a": 10.745, "c": 3.692}, "sites": [["Mo", "6h", 0.1086, 0.461, 0.25], ["O", "6h", 0.0141, 0.2818, 0.25], ["O", "6h", 0.2153, 0.7155, 0.25], ["O", "6h", 0.5013, 0.422, 0.25]], "relaxed_in": "r²SCAN", "starting_structure": "a calculated one from the Open Quantum Materials Database"}, "ground_state": {"method": "r²SCAN", "program": "our DFT code", "energy_above_hull_meV_per_atom": 45, "magnetic_order": "none"}, "notes_on_the_results": {"notes": ["As the Fermi level rises through the gap, the defect's charge goes from +2 to +1, then 0. (+2/+1) lies 1.63 eV above the valence-band top and 2.69 eV below the conduction-band bottom. (+1/0) lies 3.69 eV above the valence-band top and 0.63 eV below the conduction-band bottom. No negative state was found to be stable in the gap (but no starting structure put a second electron into the first one's distortion).", "Counting from the valence-band top, the study from r²SCAN's energies, in the same gap, has (+3/+2) at 0.22 eV; (+2/+1) at 1.42 eV; (+1/0) at 3.37 eV. That study's energy at a charge of 0 isn't plain r²SCAN's, whose self-interaction tends to spread a carrier. The trapped electron's energy is taken from its orbital, as calculated in the same structure without that carrier.", "At a charge of +1, it has 3 O at 1.86 to 1.91 Å. At a charge of 0, with one unpaired electron and 65% of the atoms' spin on one Mo, it has 3 O at 1.88 to 1.94 Å. At a charge of +2, with one unpaired electron and 75% of the atoms' spin on one Cu, it has 3 O at 1.84 to 1.87 Å.", "At a charge of 0, HSE06 leaves a force of 1.2 eV/Å, net of any in the perfect cell, on an atom, so that state might gain up to some tenths of an eV by relaxing. With self-interaction taken out, the study in r²SCAN traps an electron 0.95 eV from the conduction-band bottom, at a charge of 0. Methods can differ by half an eV or more on such a carrier, even on one structure.", "The remaining notes are on the crystal's structure and ground state.", "The crystal lies 45 meV per atom above another structure of this formula, one from the Materials Project in space group P2_1/c.", "Another structure of this formula, a measured one (COD 9014987) in space group Pnma, lies 17 meV per atom below the crystal."]}, "run_times": {"this_property": ["Our DFT code, r²SCAN single point (24 atoms, 54 k-points): 16 s on 4 vCPUs (Intel Xeon).", "Our DFT code, HSE06 single point with band energies, 2 runs (24 atoms, 20 k-points): 56 s (bands at 1 k-point) and 1.8 min (bands at 2 k-points) on 16 vCPUs (Intel Xeon).", "Our DFT code, r²SCAN single point with band energies (24 atoms, 72 k-points, bands at 4 k-points): 12 s on 4 vCPUs (Intel Xeon).", "Our DFT code, r²SCAN DFPT Γ-point phonons, permittivity and Born charges with their ground state (24 atoms, 54 k-points, further k-points of its own for the field's response): 58 s on 16 vCPUs (AMD EPYC).", "pydefect, finite-size charge corrections, 25 runs: 2 to 3 s each on 4 vCPUs, summing to 53 s.", "Its runs, timed or not, include those on the perfect crystal, and the semilocal search for the defect's structures."]}}